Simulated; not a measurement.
{"series": "on bare rutile TiO₂(110): HY dissociates at a bond to H", "what_changes": "the molecule HY", "about": "These values are gathered from the members' own records, and the series may have further members that aren't given here. A pair of members is compared in the methods that have both. The methods disagree on it if two put it in opposite orders, each by more than any stated margin, and it's otherwise too close to tell if one is within that margin. Signs are counted likewise. A percentage is null where the mean size is within the margin. Agreement between methods doesn't show that they're right.", "quantities": [{"quantity": "the barrier from the lowest earlier minimum on the surface to the saddle, in eV", "methods_and_checks": ["Plane-wave PAW DFT on slabs in the DFT code, with no zero-point terms. A learned potential proposed the structures, r²SCAN+rVV10 converged them, and any other method is a single point on those. This sort of step missed our check against measurements. Against 2 measured activation energies of water's and methanol's sticking on Si(001), with zero-point terms added, r²SCAN+rVV10 was off by 0.45 eV on average (123% of their mean size), and too low in each. On the same structures the error was 0.27 eV (74%) in HSE06-D3(BJ), 0.33 eV (92%) in rev-vdW-DF2, 0.15 eV (40%) in RPBE. An apparent activation energy of sticking is only a rough measure of the saddle's energy from the gas. No precursor was checked. RPBE has no dispersion term, so can put a state that dispersion binds, as it does a large adsorbed molecule, far too high. The methods' agreement is therefore also counted without it."], "members": [{"member": "H₂", "note": "Its own record lists a doubt.", "r²SCAN+rVV10": 0.8, "HSE06-D3(BJ)": 0.8, "rev-vdW-DF2": 0.83, "RPBE": 1.0, "ωB97M-V": 0.97}, {"member": "H₂O", "r²SCAN+rVV10": 0.21, "HSE06-D3(BJ)": 0.22, "rev-vdW-DF2": 0.2, "RPBE": 0.3, "ωB97M-V": 0.3}, {"member": "H₂S", "r²SCAN+rVV10": 0.12, "HSE06-D3(BJ)": 0.14, "rev-vdW-DF2": 0.14, "RPBE": 0.23, "ωB97M-V": 0.29}, {"member": "MeOH", "r²SCAN+rVV10": 0.18, "HSE06-D3(BJ)": 0.21, "rev-vdW-DF2": 0.17, "RPBE": 0.27, "ωB97M-V": 0.3}, {"member": "NH₃", "r²SCAN+rVV10": 0.77, "HSE06-D3(BJ)": 0.76, "rev-vdW-DF2": 0.77, "RPBE": 0.85, "ωB97M-V": 0.83}, {"member": "N₂H₄", "r²SCAN+rVV10": 0.61, "HSE06-D3(BJ)": 0.61, "rev-vdW-DF2": 0.59, "RPBE": 0.72, "ωB97M-V": 0.72}], "agreement": {"margin": 0.03, "all methods but RPBE": {"on_each_member's_sign": {"agree": 6, "disagree": 0}, "on_each_pair's_order": {"agree": 11, "disagree": 0, "too_close_to_tell": 4}}, "all methods": {"on_each_member's_sign": {"agree": 6, "disagree": 0}, "on_each_pair's_order": {"agree": 11, "disagree": 0, "too_close_to_tell": 4}}, "HSE06-D3(BJ) against r²SCAN+rVV10": {"on_each_member's_sign": {"agree": 6, "disagree": 0}, "on_each_pair's_order": {"agree": 13, "disagree": 0, "too_close_to_tell": 2}, "mean_difference": 0.00833, "mean_absolute_difference_as_percent_of_the_mean_size": 2.6, "mean_absolute_difference_in_changes_between_members_as_percent_of_their_mean_size": 4.8}, "rev-vdW-DF2 against r²SCAN+rVV10": {"on_each_member's_sign": {"agree": 6, "disagree": 0}, "on_each_pair's_order": {"agree": 12, "disagree": 0, "too_close_to_tell": 3}, "mean_difference": 0.00167, "mean_absolute_difference_as_percent_of_the_mean_size": 3.3, "mean_absolute_difference_in_changes_between_members_as_percent_of_their_mean_size": 6.3}, "ωB97M-V against r²SCAN+rVV10": {"on_each_member's_sign": {"agree": 6, "disagree": 0}, "on_each_pair's_order": {"agree": 11, "disagree": 0, "too_close_to_tell": 4}, "mean_difference": 0.12, "mean_absolute_difference_as_percent_of_the_mean_size": 26.8, "mean_absolute_difference_in_changes_between_members_as_percent_of_their_mean_size": 14.4}, "RPBE against r²SCAN+rVV10": {"on_each_member's_sign": {"agree": 6, "disagree": 0}, "on_each_pair's_order": {"agree": 13, "disagree": 0, "too_close_to_tell": 2}, "mean_difference": 0.113, "mean_absolute_difference_as_percent_of_the_mean_size": 25.3, "mean_absolute_difference_in_changes_between_members_as_percent_of_their_mean_size": 12.2}}}, {"quantity": "the largest rise on the whole way from the reactants to the products, any desorption included, in eV", "methods_and_checks": ["Plane-wave PAW DFT on slabs in the DFT code, with no zero-point terms. A learned potential proposed the structures, r²SCAN+rVV10 converged them, and any other method is a single point on those. This sort of step missed our check against measurements. Against 2 measured activation energies of water's and methanol's sticking on Si(001), with zero-point terms added, r²SCAN+rVV10 was off by 0.45 eV on average (123% of their mean size), and too low in each. On the same structures the error was 0.27 eV (74%) in HSE06-D3(BJ), 0.33 eV (92%) in rev-vdW-DF2, 0.15 eV (40%) in RPBE. An apparent activation energy of sticking is only a rough measure of the saddle's energy from the gas. No precursor was checked. RPBE has no dispersion term, so can put a state that dispersion binds, as it does a large adsorbed molecule, far too high. The methods' agreement is therefore also counted without it."], "members": [{"member": "H₂", "note": "Its own record lists a doubt.", "r²SCAN+rVV10": 0.8, "HSE06-D3(BJ)": 0.8, "rev-vdW-DF2": 0.83, "RPBE": 1.07, "ωB97M-V": 0.97}, {"member": "H₂O", "r²SCAN+rVV10": 0.21, "HSE06-D3(BJ)": 0.22, "rev-vdW-DF2": 0.2, "RPBE": 0.3, "ωB97M-V": 0.3}, {"member": "H₂S", "r²SCAN+rVV10": 0.12, "HSE06-D3(BJ)": 0.14, "rev-vdW-DF2": 0.14, "RPBE": 0.23, "ωB97M-V": 0.29}, {"member": "MeOH", "r²SCAN+rVV10": 0.18, "HSE06-D3(BJ)": 0.21, "rev-vdW-DF2": 0.17, "RPBE": 0.27, "ωB97M-V": 0.3}, {"member": "NH₃", "r²SCAN+rVV10": 0.77, "HSE06-D3(BJ)": 0.76, "rev-vdW-DF2": 0.77, "RPBE": 0.85, "ωB97M-V": 0.83}, {"member": "N₂H₄", "r²SCAN+rVV10": 0.61, "HSE06-D3(BJ)": 0.61, "rev-vdW-DF2": 0.59, "RPBE": 0.72, "ωB97M-V": 0.72}], "agreement": {"margin": 0.03, "all methods but RPBE": {"on_each_member's_sign": {"agree": 6, "disagree": 0}, "on_each_pair's_order": {"agree": 11, "disagree": 0, "too_close_to_tell": 4}}, "all methods": {"on_each_member's_sign": {"agree": 6, "disagree": 0}, "on_each_pair's_order": {"agree": 11, "disagree": 0, "too_close_to_tell": 4}}, "HSE06-D3(BJ) against r²SCAN+rVV10": {"on_each_member's_sign": {"agree": 6, "disagree": 0}, "on_each_pair's_order": {"agree": 13, "disagree": 0, "too_close_to_tell": 2}, "mean_difference": 0.00833, "mean_absolute_difference_as_percent_of_the_mean_size": 2.6, "mean_absolute_difference_in_changes_between_members_as_percent_of_their_mean_size": 4.8}, "rev-vdW-DF2 against r²SCAN+rVV10": {"on_each_member's_sign": {"agree": 6, "disagree": 0}, "on_each_pair's_order": {"agree": 12, "disagree": 0, "too_close_to_tell": 3}, "mean_difference": 0.00167, "mean_absolute_difference_as_percent_of_the_mean_size": 3.3, "mean_absolute_difference_in_changes_between_members_as_percent_of_their_mean_size": 6.3}, "ωB97M-V against r²SCAN+rVV10": {"on_each_member's_sign": {"agree": 6, "disagree": 0}, "on_each_pair's_order": {"agree": 11, "disagree": 0, "too_close_to_tell": 4}, "mean_difference": 0.12, "mean_absolute_difference_as_percent_of_the_mean_size": 26.8, "mean_absolute_difference_in_changes_between_members_as_percent_of_their_mean_size": 14.4}, "RPBE against r²SCAN+rVV10": {"on_each_member's_sign": {"agree": 6, "disagree": 0}, "on_each_pair's_order": {"agree": 13, "disagree": 0, "too_close_to_tell": 2}, "mean_difference": 0.125, "mean_absolute_difference_as_percent_of_the_mean_size": 27.9, "mean_absolute_difference_in_changes_between_members_as_percent_of_their_mean_size": 18.5}}}, {"quantity": "the saddle's energy from the gas, in eV", "methods_and_checks": ["Plane-wave PAW DFT on slabs in the DFT code, with no zero-point terms. A learned potential proposed the structures, r²SCAN+rVV10 converged them, and any other method is a single point on those. This sort of step missed our check against measurements. Against 2 measured activation energies of water's and methanol's sticking on Si(001), with zero-point terms added, r²SCAN+rVV10 was off by 0.45 eV on average (123% of their mean size), and too low in each. On the same structures the error was 0.27 eV (74%) in HSE06-D3(BJ), 0.33 eV (92%) in rev-vdW-DF2, 0.15 eV (40%) in RPBE. An apparent activation energy of sticking is only a rough measure of the saddle's energy from the gas. No precursor was checked. RPBE has no dispersion term, so can put a state that dispersion binds, as it does a large adsorbed molecule, far too high. The methods' agreement is therefore also counted without it."], "members": [{"member": "H₂", "note": "Its own record lists a doubt.", "r²SCAN+rVV10": 0.61, "HSE06-D3(BJ)": 0.59, "rev-vdW-DF2": 0.68, "RPBE": 1.07, "ωB97M-V": 0.77}, {"member": "H₂O", "r²SCAN+rVV10": -0.92, "HSE06-D3(BJ)": -0.84, "rev-vdW-DF2": -0.77, "RPBE": -0.1, "ωB97M-V": -0.8}, {"member": "H₂S", "r²SCAN+rVV10": -0.69, "HSE06-D3(BJ)": -0.75, "rev-vdW-DF2": -0.59, "RPBE": 0.11, "ωB97M-V": -0.49}, {"member": "MeOH", "r²SCAN+rVV10": -1.2, "HSE06-D3(BJ)": -1.12, "rev-vdW-DF2": -1.04, "RPBE": -0.14, "ωB97M-V": -1.07}, {"member": "NH₃", "r²SCAN+rVV10": -0.64, "HSE06-D3(BJ)": -0.66, "rev-vdW-DF2": -0.51, "RPBE": 0.15, "ωB97M-V": -0.59}, {"member": "N₂H₄", "r²SCAN+rVV10": -1.37, "HSE06-D3(BJ)": -1.31, "rev-vdW-DF2": -1.19, "RPBE": -0.05, "ωB97M-V": -1.24}], "agreement": {"margin": 0.03, "all methods but RPBE": {"on_each_member's_sign": {"agree": 6, "disagree": 0}, "on_each_pair's_order": {"agree": 14, "disagree": 1}}, "all methods": {"on_each_member's_sign": {"agree": 4, "disagree": 2}, "on_each_pair's_order": {"agree": 12, "disagree": 3}}, "HSE06-D3(BJ) against r²SCAN+rVV10": {"on_each_member's_sign": {"agree": 6, "disagree": 0}, "on_each_pair's_order": {"agree": 15, "disagree": 0}, "mean_difference": 0.02, "mean_absolute_difference_as_percent_of_the_mean_size": 5.9, "mean_absolute_difference_in_changes_between_members_as_percent_of_their_mean_size": 9.1}, "rev-vdW-DF2 against r²SCAN+rVV10": {"on_each_member's_sign": {"agree": 6, "disagree": 0}, "on_each_pair's_order": {"agree": 15, "disagree": 0}, "mean_difference": 0.132, "mean_absolute_difference_as_percent_of_the_mean_size": 14.5, "mean_absolute_difference_in_changes_between_members_as_percent_of_their_mean_size": 6.4}, "ωB97M-V against r²SCAN+rVV10": {"on_each_member's_sign": {"agree": 6, "disagree": 0}, "on_each_pair's_order": {"agree": 14, "disagree": 1}, "mean_difference": 0.132, "mean_absolute_difference_as_percent_of_the_mean_size": 14.5, "mean_absolute_difference_in_changes_between_members_as_percent_of_their_mean_size": 7.4}, "RPBE against r²SCAN+rVV10": {"on_each_member's_sign": {"agree": 4, "disagree": 2}, "on_each_pair's_order": {"agree": 13, "disagree": 2}, "mean_difference": 0.875, "mean_absolute_difference_as_percent_of_the_mean_size": 96.7, "mean_absolute_difference_in_changes_between_members_as_percent_of_their_mean_size": 43.4}}}, {"quantity": "the adsorption energy, in eV", "methods_and_checks": ["Plane-wave PAW DFT on slabs in the DFT code, with no zero-point terms. A learned potential proposed the structures, r²SCAN+rVV10 converged them, and any other method is a single point on those. This sort of step missed our check against measurements. Against 2 measured activation energies of water's and methanol's sticking on Si(001), with zero-point terms added, r²SCAN+rVV10 was off by 0.45 eV on average (123% of their mean size), and too low in each. On the same structures the error was 0.27 eV (74%) in HSE06-D3(BJ), 0.33 eV (92%) in rev-vdW-DF2, 0.15 eV (40%) in RPBE. An apparent activation energy of sticking is only a rough measure of the saddle's energy from the gas. No precursor was checked. RPBE has no dispersion term, so can put a state that dispersion binds, as it does a large adsorbed molecule, far too high. The methods' agreement is therefore also counted without it."], "members": [{"member": "H₂", "note": "Its own record lists a doubt.", "r²SCAN+rVV10": -0.2, "HSE06-D3(BJ)": -0.21, "rev-vdW-DF2": -0.15, "RPBE": 0.07, "ωB97M-V": -0.2}, {"member": "H₂O", "r²SCAN+rVV10": -1.13, "HSE06-D3(BJ)": -1.06, "rev-vdW-DF2": -0.97, "RPBE": -0.4, "ωB97M-V": -1.1}, {"member": "H₂S", "r²SCAN+rVV10": -0.82, "HSE06-D3(BJ)": -0.9, "rev-vdW-DF2": -0.73, "RPBE": -0.12, "ωB97M-V": -0.78}, {"member": "MeOH", "r²SCAN+rVV10": -1.38, "HSE06-D3(BJ)": -1.32, "rev-vdW-DF2": -1.21, "RPBE": -0.41, "ωB97M-V": -1.37}, {"member": "NH₃", "r²SCAN+rVV10": -1.42, "HSE06-D3(BJ)": -1.42, "rev-vdW-DF2": -1.28, "RPBE": -0.69, "ωB97M-V": -1.42}, {"member": "N₂H₄", "r²SCAN+rVV10": -1.98, "HSE06-D3(BJ)": -1.92, "rev-vdW-DF2": -1.78, "RPBE": -0.77, "ωB97M-V": -1.96}], "agreement": {"margin": 0.03, "all methods but RPBE": {"on_each_member's_sign": {"agree": 6, "disagree": 0}, "on_each_pair's_order": {"agree": 15, "disagree": 0}}, "all methods": {"on_each_member's_sign": {"agree": 5, "disagree": 1}, "on_each_pair's_order": {"agree": 14, "disagree": 0, "too_close_to_tell": 1}}, "HSE06-D3(BJ) against r²SCAN+rVV10": {"on_each_member's_sign": {"agree": 6, "disagree": 0}, "on_each_pair's_order": {"agree": 15, "disagree": 0}, "mean_difference": 0.0167, "mean_absolute_difference_as_percent_of_the_mean_size": 4.0, "mean_absolute_difference_in_changes_between_members_as_percent_of_their_mean_size": 9.3}, "rev-vdW-DF2 against r²SCAN+rVV10": {"on_each_member's_sign": {"agree": 6, "disagree": 0}, "on_each_pair's_order": {"agree": 15, "disagree": 0}, "mean_difference": 0.135, "mean_absolute_difference_as_percent_of_the_mean_size": 11.7, "mean_absolute_difference_in_changes_between_members_as_percent_of_their_mean_size": 9.2}, "ωB97M-V against r²SCAN+rVV10": {"on_each_member's_sign": {"agree": 6, "disagree": 0}, "on_each_pair's_order": {"agree": 15, "disagree": 0}, "mean_difference": 0.0167, "mean_absolute_difference_as_percent_of_the_mean_size": 1.4, "mean_absolute_difference_in_changes_between_members_as_percent_of_their_mean_size": 2.7}, "RPBE against r²SCAN+rVV10": {"on_each_member's_sign": {"agree": 5, "disagree": 1}, "on_each_pair's_order": {"agree": 14, "disagree": 0, "too_close_to_tell": 1}, "mean_difference": 0.768, "mean_absolute_difference_as_percent_of_the_mean_size": 66.5, "mean_absolute_difference_in_changes_between_members_as_percent_of_their_mean_size": 50.3}}}, {"quantity": "the reaction energy, in eV", "methods_and_checks": ["Plane-wave PAW DFT on slabs in the DFT code, with no zero-point terms. A learned potential proposed the structures, r²SCAN+rVV10 converged them, and any other method is a single point on those. This sort of step missed our check against measurements. Against 2 measured activation energies of water's and methanol's sticking on Si(001), with zero-point terms added, r²SCAN+rVV10 was off by 0.45 eV on average (123% of their mean size), and too low in each. On the same structures the error was 0.27 eV (74%) in HSE06-D3(BJ), 0.33 eV (92%) in rev-vdW-DF2, 0.15 eV (40%) in RPBE. An apparent activation energy of sticking is only a rough measure of the saddle's energy from the gas. No precursor was checked. RPBE has no dispersion term, so can put a state that dispersion binds, as it does a large adsorbed molecule, far too high. The methods' agreement is therefore also counted without it."], "members": [{"member": "H₂", "note": "Its own record lists a doubt. The program warned of one of its states in HSE06-D3(BJ), rev-vdW-DF2 and RPBE.", "r²SCAN+rVV10": -0.45, "HSE06-D3(BJ)": -0.04, "rev-vdW-DF2": -0.42, "RPBE": -0.05}, {"member": "H₂O", "r²SCAN+rVV10": -1.24, "HSE06-D3(BJ)": -1.22, "rev-vdW-DF2": -1.05, "RPBE": -0.51, "ωB97M-V": -1.32}, {"member": "H₂S", "r²SCAN+rVV10": -1.01, "HSE06-D3(BJ)": -1.15, "rev-vdW-DF2": -0.85, "RPBE": -0.22, "ωB97M-V": -1.0}, {"member": "MeOH", "r²SCAN+rVV10": -1.55, "HSE06-D3(BJ)": -1.53, "rev-vdW-DF2": -1.35, "RPBE": -0.57, "ωB97M-V": -1.59}, {"member": "NH₃", "r²SCAN+rVV10": -0.68, "HSE06-D3(BJ)": -0.72, "rev-vdW-DF2": -0.54, "RPBE": 0.06, "ωB97M-V": -0.75}, {"member": "N₂H₄", "r²SCAN+rVV10": -1.49, "HSE06-D3(BJ)": -1.48, "rev-vdW-DF2": -1.27, "RPBE": -0.18, "ωB97M-V": -1.51}], "agreement": {"margin": 0.03, "all methods but RPBE": {"on_each_member's_sign": {"agree": 6, "disagree": 0}, "on_each_pair's_order": {"agree": 15, "disagree": 0}}, "all methods": {"on_each_member's_sign": {"agree": 5, "disagree": 1}, "on_each_pair's_order": {"agree": 12, "disagree": 3}}, "HSE06-D3(BJ) against r²SCAN+rVV10": {"on_each_member's_sign": {"agree": 6, "disagree": 0}, "on_each_pair's_order": {"agree": 15, "disagree": 0}, "mean_difference": 0.0467, "mean_absolute_difference_as_percent_of_the_mean_size": 10.0, "mean_absolute_difference_in_changes_between_members_as_percent_of_their_mean_size": 36.0}, "rev-vdW-DF2 against r²SCAN+rVV10": {"on_each_member's_sign": {"agree": 6, "disagree": 0}, "on_each_pair's_order": {"agree": 15, "disagree": 0}, "mean_difference": 0.157, "mean_absolute_difference_as_percent_of_the_mean_size": 14.6, "mean_absolute_difference_in_changes_between_members_as_percent_of_their_mean_size": 14.2}, "ωB97M-V against r²SCAN+rVV10": {"on_each_member's_sign": {"agree": 5, "disagree": 0}, "on_each_pair's_order": {"agree": 10, "disagree": 0}, "mean_difference": -0.04, "mean_absolute_difference_as_percent_of_the_mean_size": 3.7, "mean_absolute_difference_in_changes_between_members_as_percent_of_their_mean_size": 10.4}, "RPBE against r²SCAN+rVV10": {"on_each_member's_sign": {"agree": 5, "disagree": 1}, "on_each_pair's_order": {"agree": 12, "disagree": 3}, "mean_difference": 0.825, "mean_absolute_difference_as_percent_of_the_mean_size": 77.1, "mean_absolute_difference_in_changes_between_members_as_percent_of_their_mean_size": 65.6}}}]}